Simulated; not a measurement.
{"material": "amorphous SiO₂/largely crystalline HfO₂ with an oxide layer of 75% Al and 25% Ag", "family": "dipole layers between amorphous silica and largely crystalline hafnia", "design": {"dopant": "Al", "codopant": "Ag", "share": 25}, "added_cations_1e14_per_cm2": {"Ag": 1.81, "Al": 5.44}, "method": "Learned potentials made this structure. NEP89 quenched the two films, and PET-MAD relaxed them, and then, with every mass set to 25 u, melted the middle of the stack at 5000 K, held it at 3200 K for 4.5 ps, cooled it to 1400 K in 9 ps and then to 100 K, and relaxed it. r²SCAN at 500 eV (PAW, Γ point, dipole correction) then relaxed it for up to 12 steps, towards 0.12 eV/Å. Atoms tagged 0 stayed where the potentials put them, and those tagged 2 moved as one body. The undoped stacks' and crystalline oxides' values were calculated beforehand in the DFT code, with the same PAW files. A threshold shift is the vacuum step of a blank, which is the same stack with a layer of HfO₂, less this stack's.", "check_against_measurements": "This method missed its check: for six elements, differences between mean shifts were 0.32 V off, where 0.25 was allowed and predicting no change gives 0.44. That supports a large change's direction, and not its size. The other quantities are unchecked. No measured shift was compared for Ag. Measured with Al alone, in other stacks: +40 mV for each 10¹⁴/cm² (Suarez-Segovia et al., IEEE Electron Device Letters), and +0.12 V for 0.56 nm of its oxide (Zheng et al., IEEE Transactions on Electron Devices, 2022).", "limits": "There is no silicon channel, gate metal or fixed charge, and the layer was put at the interface by hand. The potentials have no explicit long-range electrostatics. PET-MAD's energies favour large dipoles more than r²SCAN's do, so it probably exaggerates differences between layers. The slab's free faces can set its gap. The melt's height is fixed by an assumed volume for each oxide, which the added thickness mostly repeats.", "note": "This is one small glass. Its step scatters from glass to glass by 0.6 to 1.2 V, depending on the layer, so only the mean of many is a prediction. A state's shares are as the DFT code divides it among the atoms, and another division would give other shares.", "zero_of_the_shifts": "The blank only adds HfO₂ to HfO₂, which should shift nothing, yet its vacuum step lies 0.26 ± 0.05 V from that of the stack with no layer, for an unknown cause. So the zero of these shifts is unsure by about that much, and those from the blank were mostly more negative than the measured ones.", "threshold_shift_of_all_cells_V": {"mean": -0.353, "standard_error": 0.078, "cells": 125, "mean_from_the_stack_with_no_layer": -0.095}, "r2SCAN": {"vacuum_step_hafnia_less_silica_eV": 0.057, "slab_gap_eV": 2.856, "highest_filled_state_shares": {"O": 0.52, "Si": 0.0, "Hf": 0.02, "Ag": 0.44, "Al": 0.01}, "lowest_empty_state_shares": {"O": 0.54, "Si": 0.07, "Hf": 0.03, "Ag": 0.32, "Al": 0.03}, "threshold_shift_V": -1.202, "largest_force_left_eV_per_angstrom": 0.088, "dopants": {"Ag": {"effective_coordination_number": 3.37, "oxygen_bond_angstrom": 2.369, "share_of_its_oxygens_on_Si": 0.43, "share_of_its_oxygens_on_Hf": 0.71}, "Al": {"effective_coordination_number": 4.16, "oxygen_bond_angstrom": 1.784, "share_of_its_oxygens_on_Si": 0.65, "share_of_its_oxygens_on_Hf": 0.5}}, "Si_O_Si_bridges": 39, "oxygens_on_one_Si": 18, "O_O_bonds": 0}, "structure_from_the_learned_potentials": {"cell_angstrom": [10.5, 10.5, 29.0], "elements": "O O O O O O O O O Si O O Si Si O Si Si Si O O O O O O O Si O O O O O Si O O O O O O O O O O Si Si Si O Si O O O Si O O O Si Si O O Si Si Si O Si O Si Si O O Si O Si Si O Hf O O Hf Hf Hf O O Hf Hf O O O O Hf O O O O Hf Hf Hf Hf Hf O O O O Hf Hf O O O Hf O Hf O O O Hf Hf O O Hf O O Hf O Hf O O O Hf Hf O O O O O O Hf O O O O O O O O O O Ag Al O O O Al O Al O O Ag Al Al O O O Al O", "tags": "011011101101010001010010001001110010000111001101111111010001000001001111211122121221111211221111112221122222122211212222221212211111221222121111111111111111111111", "positions_angstrom": [[2.528, 2.356, 8.042], [2.465, 7.583, 11.14], [9.467, 0.69, 10.821], [9.384, 2.866, 5.769], [4.922, 1.916, 11.085], [0.778, 4.366, 11.688], [10.051, 2.833, 14.866], [5.701, 1.542, 8.427], [4.455, 1.859, 13.884], [2.329, 8.525, 9.86], [9.777, 0.232, 6.039], [10.34, 6.626, 12.261], [1.121, 2.605, 8.816], [0.902, 1.992, 14.489], [4.651, 5.591, 5.5], [5.046, 5.304, 8.654], [5.757, 1.38, 6.815], [10.013, 9.826, 10.012], [10.267, 6.33, 7.855], [8.238, 1.964, 13.021], [6.161, 8.542, 8.157], [0.676, 4.146, 8.66], [3.235, 3.516, 12.106], [8.3, 8.687, 6.488], [2.06, 7.514, 8.64], [2.782, 2.344, 6.424], [4.408, 1.712, 17.155], [6.246, 7.569, 5.714], [6.214, 5.723, 7.622], [9.322, 8.643, 10.807], [1.157, 9.672, 9.998], [9.878, 5.18, 11.649], [2.756, 3.814, 5.736], [6.211, 10.37, 6.34], [7.367, 2.211, 10.431], [10.495, 1.789, 7.975], [9.468, 9.701, 8.494], [2.093, 6.323, 6.33], [4.251, 1.66, 6.201], [3.819, 9.111, 9.455], [1.455, 2.262, 10.357], [5.958, 8.492, 10.806], [6.706, 8.83, 6.66], [8.045, 3.649, 6.356], [7.674, 0.299, 16.634], [5.886, 3.755, 12.728], [3.29, 5.213, 6.318], [7.489, 8.05, 12.849], [1.244, 2.05, 12.925], [4.844, 6.619, 9.585], [4.633, 2.7, 12.525], [5.528, 4.005, 9.534], [7.112, 10.496, 11.932], [8.649, 4.645, 12.481], [1.117, 7.121, 7.369], [8.074, 1.207, 11.493], [1.428, 1.684, 5.775], [7.371, 4.934, 5.528], [9.78, 4.975, 8.621], [1.708, 3.054, 11.749], [6.162, 5.963, 6.017], [6.855, 2.518, 6.379], [9.676, 9.382, 6.923], [8.59, 4.231, 7.796], [10.389, 1.69, 6.343], [5.191, 8.242, 9.422], [3.717, 4.89, 7.848], [0.492, 8.458, 6.678], [6.374, 9.098, 12.218], [9.334, 5.316, 10.123], [5.844, 2.41, 9.822], [4.703, 8.129, 14.474], [3.508, 9.103, 23.5], [1.881, 1.321, 19.304], [8.888, 0.007, 17.684], [7.628, 4.32, 15.066], [1.759, 2.702, 23.07], [1.76, 7.951, 23.068], [9.329, 3.627, 16.736], [7.011, 6.662, 23.437], [0.001, 0.267, 19.777], [3.508, 5.287, 21.97], [5.259, 7.95, 23.069], [1.616, 5.476, 14.176], [9.654, 2.605, 18.328], [8.054, 1.832, 16.081], [5.675, 6.06, 17.531], [0.013, 0.037, 21.969], [1.247, 7.59, 18.688], [3.963, 6.941, 13.621], [0.007, 3.853, 23.494], [5.258, 9.417, 21.681], [2.739, 8.356, 17.413], [5.432, 0.888, 18.761], [5.067, 6.633, 19.331], [2.31, 4.764, 15.794], [7.045, 5.961, 16.112], [0.644, 8.74, 16.39], [0.01, 6.663, 23.436], [3.51, 1.413, 23.443], [1.76, 4.166, 21.678], [10.492, 9.133, 18.272], [2.011, 7.013, 12.972], [8.762, 9.421, 21.677], [1.761, 1.44, 21.488], [8.762, 6.692, 21.482], [8.759, 2.7, 23.063], [0.01, 9.104, 23.494], [8.553, 1.304, 19.386], [7.006, 3.851, 23.49], [5.256, 1.438, 21.482], [7.01, 1.411, 23.434], [8.741, 6.212, 19.328], [1.703, 5.258, 18.813], [5.259, 6.689, 21.485], [0.11, 0.531, 14.673], [5.258, 2.701, 23.064], [8.759, 4.17, 21.675], [8.765, 1.441, 21.481], [0.009, 5.286, 21.968], [1.762, 6.688, 21.485], [7.01, 0.035, 21.968], [10.456, 5.285, 19.807], [3.509, 3.854, 23.496], [4.234, 8.294, 18.708], [7.008, 5.286, 21.968], [3.509, 0.036, 21.974], [2.063, 3.238, 18.844], [1.87, 10.224, 18.016], [7.015, 0.031, 19.867], [3.77, 8.629, 15.677], [3.637, 0.587, 19.797], [1.762, 9.415, 21.676], [8.761, 7.953, 23.065], [8.935, 8.013, 18.806], [3.509, 6.661, 23.44], [0.01, 1.412, 23.44], [5.257, 4.168, 21.674], [3.525, 5.475, 19.765], [7.01, 9.102, 23.494], [6.86, 2.308, 18.793], [1.68, 8.714, 13.708], [6.901, 5.731, 19.882], [8.443, 7.265, 15.88], [5.414, 3.828, 17.848], [7.531, 3.743, 13.398], [0.624, 4.55, 16.971], [9.542, 8.695, 13.9], [4.145, 4.057, 15.656], [0.447, 9.246, 14.766], [5.204, 9.229, 13.322], [9.241, 7.989, 12.353], [7.924, 10.163, 15.114], [2.702, 6.182, 17.15], [4.987, 5.811, 11.924], [3.987, 2.307, 15.556], [7.898, 8.388, 14.686], [8.355, 5.172, 17.562], [6.278, 10.366, 17.22], [2.127, 2.424, 15.43], [8.889, 1.272, 14.59], [6.158, 7.594, 15.031]]}, "structure_after_r2SCAN": {"cell_angstrom": [10.5, 10.5, 29.0], "elements": "O O O O O O O O O Si O O Si Si O Si Si Si O O O O O O O Si O O O O O Si O O O O O O O O O O Si Si Si O Si O O O Si O O O Si Si O O Si Si Si O Si O Si Si O O Si O Si Si O Hf O O Hf Hf Hf O O Hf Hf O O O O Hf O O O O Hf Hf Hf Hf Hf O O O O Hf Hf O O O Hf O Hf O O O Hf Hf O O Hf O O Hf O Hf O O O Hf Hf O O O O O O Hf O O O O O O O O O O Ag Al O O O Al O Al O O Ag Al Al O O O Al O", "tags": "011011101101010001010010001001110010000111001101111111010001000001001111211122121221111211221111112221122222122211212222221212211111221222121111111111111111111111", "positions_angstrom": [[2.528, 2.356, 8.042], [2.464, 7.618, 11.112], [9.475, 0.705, 10.781], [9.384, 2.866, 5.769], [4.905, 1.88, 11.047], [0.728, 4.314, 11.659], [9.982, 2.798, 14.807], [5.701, 1.542, 8.427], [4.402, 1.828, 13.83], [2.335, 8.554, 9.833], [9.777, 0.232, 6.039], [10.328, 6.597, 12.242], [1.121, 2.605, 8.816], [0.837, 1.961, 14.453], [4.651, 5.591, 5.5], [5.046, 5.304, 8.654], [5.757, 1.38, 6.815], [10.035, 9.839, 10.001], [10.267, 6.33, 7.855], [8.218, 1.945, 12.965], [6.161, 8.542, 8.157], [0.676, 4.146, 8.66], [3.207, 3.483, 12.053], [8.3, 8.687, 6.488], [2.06, 7.514, 8.64], [2.782, 2.344, 6.424], [4.314, 1.686, 17.088], [6.246, 7.569, 5.714], [6.214, 5.723, 7.622], [9.382, 8.641, 10.799], [1.179, 9.714, 9.95], [9.853, 5.157, 11.641], [2.756, 3.814, 5.736], [6.211, 10.37, 6.34], [7.365, 2.217, 10.399], [10.495, 1.789, 7.975], [9.468, 9.701, 8.494], [2.093, 6.323, 6.33], [4.251, 1.66, 6.201], [3.819, 9.133, 9.41], [1.443, 2.228, 10.342], [5.931, 8.483, 10.787], [6.706, 8.83, 6.66], [8.045, 3.649, 6.356], [7.547, 0.268, 16.531], [5.862, 3.708, 12.663], [3.29, 5.213, 6.318], [7.46, 8.013, 12.786], [1.196, 2.01, 12.89], [4.824, 6.623, 9.563], [4.597, 2.669, 12.481], [5.521, 4.005, 9.53], [7.131, 10.469, 11.851], [8.604, 4.632, 12.448], [1.117, 7.121, 7.369], [8.073, 1.202, 11.448], [1.428, 1.684, 5.775], [7.371, 4.934, 5.528], [9.78, 4.975, 8.621], [1.677, 3.02, 11.735], [6.162, 5.963, 6.017], [6.855, 2.518, 6.379], [9.676, 9.382, 6.923], [8.59, 4.231, 7.796], [10.389, 1.69, 6.343], [5.173, 8.239, 9.407], [3.717, 4.89, 7.848], [0.492, 8.458, 6.678], [6.368, 9.098, 12.186], [9.315, 5.315, 10.112], [5.836, 2.41, 9.814], [4.679, 8.175, 14.431], [3.363, 9.062, 23.383], [1.74, 1.302, 19.193], [8.764, -0.039, 17.569], [7.538, 4.28, 14.996], [1.614, 2.662, 22.953], [1.615, 7.911, 22.951], [9.245, 3.602, 16.676], [6.866, 6.622, 23.32], [-0.133, 0.205, 19.664], [3.363, 5.247, 21.852], [5.114, 7.91, 22.952], [1.646, 5.448, 14.083], [9.563, 2.544, 18.236], [7.948, 1.802, 15.992], [5.564, 6.057, 17.422], [-0.132, -0.003, 21.852], [1.148, 7.581, 18.618], [3.956, 7.0, 13.541], [-0.138, 3.812, 23.376], [5.113, 9.377, 21.563], [2.637, 8.349, 17.34], [5.299, 0.811, 18.682], [4.945, 6.625, 19.232], [2.246, 4.737, 15.736], [6.969, 5.917, 16.041], [0.563, 8.675, 16.308], [-0.135, 6.623, 23.319], [3.366, 1.372, 23.325], [1.615, 4.126, 21.561], [10.373, 9.086, 18.183], [2.007, 7.029, 12.929], [8.616, 9.381, 21.559], [1.616, 1.4, 21.371], [8.618, 6.652, 21.365], [8.614, 2.66, 22.946], [-0.135, 9.064, 23.377], [8.423, 1.247, 19.281], [6.861, 3.811, 23.372], [5.111, 1.398, 21.365], [6.865, 1.371, 23.316], [8.604, 6.185, 19.247], [1.577, 5.238, 18.73], [5.114, 6.649, 21.368], [0.052, 0.5, 14.63], [5.112, 2.661, 22.946], [8.614, 4.129, 21.558], [8.62, 1.401, 21.363], [-0.136, 5.246, 21.851], [1.617, 6.648, 21.368], [6.864, -0.006, 21.85], [10.32, 5.255, 19.695], [3.364, 3.814, 23.379], [4.141, 8.313, 18.617], [6.863, 5.246, 21.851], [3.364, -0.004, 21.857], [1.953, 3.223, 18.744], [1.748, 10.203, 17.9], [6.893, -0.038, 19.743], [3.71, 8.658, 15.604], [3.487, 0.557, 19.688], [1.617, 9.375, 21.559], [8.616, 7.913, 22.948], [8.806, 7.97, 18.686], [3.364, 6.621, 23.323], [-0.135, 1.372, 23.323], [5.112, 4.127, 21.557], [3.41, 5.457, 19.646], [6.865, 9.062, 23.376], [6.737, 2.241, 18.693], [1.633, 8.725, 13.638], [6.757, 5.691, 19.766], [8.408, 7.173, 15.77], [5.312, 3.815, 17.816], [7.497, 3.699, 13.346], [0.528, 4.528, 16.88], [9.496, 8.675, 13.855], [4.078, 4.036, 15.567], [0.4, 9.224, 14.708], [5.208, 9.28, 13.29], [9.222, 7.956, 12.322], [7.848, 10.134, 15.016], [2.599, 6.181, 17.055], [5.103, 5.81, 12.008], [3.923, 2.287, 15.496], [7.857, 8.348, 14.641], [8.235, 5.119, 17.491], [6.151, 10.324, 17.094], [2.062, 2.388, 15.384], [8.834, 1.236, 14.547], [6.118, 7.609, 14.981]]}, "run_times": ["melt and quench of 2 cells with the learned potential PET-MAD, 64 runs (162 atoms): 2,179 to 6,500 s each on 4 vCPUs (AMD EPYC, Intel Xeon).", "r²SCAN relaxation, 127 runs (162 atoms): 92 to 948 s each on 16 vCPUs (AMD EPYC, Intel Xeon).", "HSE06 single point, 4 runs (162 atoms): 328 to 1,134 s each on 16 vCPUs (AMD EPYC, Intel Xeon)."]}